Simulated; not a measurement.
{"formula": "MoCrPd6", "space_group": "P4/mmm", "property": "altermagnetism and spin splitting", "method": {"name": "r²SCAN", "program": "dft", "known_error": "Its classing of a given order agreed with a second analysis for all 137 antiferromagnets in our tests, so it is as sure as the calculated order and structure."}, "notes": ["In the calculated order, spins are opposed in all of the Cr–Cr pairs at 3.90 Å and in none at 5.51 Å. The real crystal's pattern can be another.", "The remaining notes are on the crystal's structure and ground state.", "r²SCAN puts the magnetic metals Cr, Fe and Co too low in energy beside many of their compounds, so one that has been made can seem unstable, most of all where that element is among its competing phases.", "r²SCAN can give a metal moments that are too large, or that the real one lacks, and can choose the wrong order."], "structure": {"cell": {"a": 3.897, "c": 7.825}, "sites": [["Mo", "1a", 0, 0, 0], ["Cr", "1b", 0, 0, 0.5], ["Pd", "1c", 0.5, 0.5, 0], ["Pd", "1d", 0.5, 0.5, 0.5], ["Pd", "4i", 0, 0.5, 0.2439]], "relaxed_in": "r²SCAN", "starting_structure": "a calculated one from the Alexandria database"}, "values": {"is_altermagnet": false, "largest_spin_moment_within_a_sphere_μB": 3.57}, "ground_state": {"method": "r²SCAN", "program": "dft", "energy_above_hull_meV_per_atom": 21, "magnetic_order": "antiferromagnetic"}, "notes_on_the_results": {"notes": ["It isn't an altermagnet, since a translation takes one spin's atoms to the other's, which makes the two spins' bands the same at every k-point. None of the orders that were searched is one."]}}